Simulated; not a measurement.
{"guest": "Co", "face": "Cu(111)", "about": "Co in place of Cu, from the face inwards. That bears on whether it gathers at the face of a growing film of Cu, or is buried in it.", "method": "Plane-wave PAW DFT in VASP 6.6.1, with its usual datasets at 450 eV. rev-vdW-DF2 made the structures, from the proposals of the learned potential PET-MAD. RPBE, BEEF-vdW and r²SCAN+rVV10 are single points on those, with all lengths scaled to each one's own lattice. The face is an ideal one, in a small cell with no other defect, and energies are electronic unless they say otherwise. The slab is Cu54, 10.4 Å thick with its lowest 18 atoms held, in a cell of 0.51 nm² by 23.9 Å. Its k-mesh is 3×3 for structures and 7×7 for energies, which are extrapolated from a Gaussian smearing of 0.2 eV, and have a dipole correction. The guest's runs have spin, starting with a moment on the guest or from another method's orbitals, and rev-vdW-DF2's nonlocal term has its form for spin. Against rev-vdW-DF2's, lengths are +2.0% in RPBE, +1.6% in BEEF-vdW, -1.0% in r²SCAN+rVV10. The guest is counted from ferromagnetic solid Co, and the atom that it replaces from solid Cu.", "search": "One Cu atom was replaced in each of 3 of its planes. At each site, PET-MAD relaxed 32 starts up to 1.5 Å off the site, and DFT the lowest one or two that stayed within 2.4 Å of it and left the other atoms on theirs. Any structure in which whole planes of the film had slid was set aside, even if lower, since these values are for the unfaulted film. The guest may be lower between the atoms, on top of the face, or where a neighbour has filled the site, none of which is sought here, and nor is any barrier.", "known_errors": ["Our check against measurements, mostly quoted ones, had only lone atoms in pure metals, with no halogen and only two on a lattice site. It added the interstitials' zero-point energies. For the deepest H's energy against the enthalpy of solution in the bulk, in 14 cases (H), rev-vdW-DF2 was off by a mean 0.11 eV (24% of their mean size), and by 21% in the changes between them, which met our mark. The first figure is 42% in RPBE, 52% in BEEF-vdW and 23% in r²SCAN+rVV10. For the face's state against the deepest, beside the enthalpy of segregation, in 15 cases (C, S, Si and H), rev-vdW-DF2 was off by a mean 0.29 eV (23% of their mean size), and by 56% in the changes between them, which missed our mark. The first figure is 25% in RPBE, 25% in BEEF-vdW and 30% in r²SCAN+rVV10. Those on a lattice site were off by 0.70 eV (50%) and 0.75 eV (79%), against measurements that we had marked beforehand as weak.", "In random samples, the differences between a case's states and tops moved by a mean 0.01 eV (1% of their mean size) and at most 0.10 eV, in 174 cases, with two more k-points each way in rev-vdW-DF2. Lone atoms' formation energies then moved by a mean 0.01 eV (1% of their mean size) and at most 0.14 eV, in 171 cases. The Bader charges' grid wasn't tested.", "Our DFT code, a second code with its own datasets, differed on the energies between states and tops by a mean 0.02 eV (1% of their mean size) and at most 0.14 eV, in 122 cases, and in r²SCAN+rVV10 by a mean 0.02 eV (1% of their mean size) and at most 0.15 eV, in 122 cases. It didn't repeat the formation energies.", "On lattice sites, a larger slab moved those differences in rev-vdW-DF2 by a mean 0.11 eV (13% of their mean size) and at most 0.53 eV, in 18 cases, and the formation energies by a mean 0.09 eV (5% of their mean size) and at most 0.59 eV, in 20 cases.", "Between the atoms, a larger slab moved those differences in rev-vdW-DF2 by a mean 0.08 eV (4% of their mean size) and at most 0.37 eV, in 9 cases, and the formation energies by a mean 0.05 eV (4% of their mean size) and at most 0.20 eV, in 9 cases.", "With three times the starts, on the same potential, 1 of 119 states and 1 of 15 tops were new or over 0.05 eV lower."], "sites": [{"site_under_the_outermost_atoms_Å": 0.0, "the_guest_lies": "in the site", "formation_energy_eV": {"rev-vdW-DF2": 0.96, "RPBE": 0.88, "BEEF-vdW": 0.92, "r²SCAN+rVV10": 0.84, "range": "0.12 eV, 13% of their mean size", "signs": "agree"}, "energy_over_that_at_4.1_Å_eV": {"rev-vdW-DF2": 0.36, "RPBE": 0.29, "BEEF-vdW": 0.32, "r²SCAN+rVV10": 0.34, "range": "0.07 eV, 21% of their mean size", "signs": "agree"}, "in_rev-vdW-DF2": {"move_off_the_site_Å": 0.06, "height_over_the_clean_face's_outermost_atoms_Å": -0.06, "nearest_neighbours_Å": {"Cu": [2.48, 2.48, 2.48, 2.54, 2.54, 2.54, 2.54, 2.54, 2.54]}, "bader_charge_e": 0.05, "largest_move_of_a_film_atom_Å": 0.03, "change_of_the_cell's_moment_μB": 1.3, "it_and_its_neighbours_Å": "Co 0.00 0.00 -0.06; Cu 1.27 0.74 -2.06; Cu 0.00 -1.47 -2.06; Cu -1.28 0.74 -2.06; Cu 1.27 -2.20 0.02; Cu -1.27 2.20 0.02; Cu -1.27 -2.20 0.02; Cu -2.54 0.00 0.02; Cu 1.27 2.20 0.02; Cu 2.54 0.00 0.02"}}, {"site_under_the_outermost_atoms_Å": 2.1, "the_guest_lies": "in the site", "formation_energy_eV": {"rev-vdW-DF2": 0.68, "RPBE": 0.64, "BEEF-vdW": 0.66, "r²SCAN+rVV10": 0.54, "range": "0.14 eV, 22% of their mean size", "signs": "agree"}, "energy_over_that_at_4.1_Å_eV": {"rev-vdW-DF2": 0.09, "RPBE": 0.06, "BEEF-vdW": 0.07, "r²SCAN+rVV10": 0.03, "range": "0.06 eV, of values near zero", "signs": "too near zero to tell"}, "in_rev-vdW-DF2": {"move_off_the_site_Å": 0.01, "height_over_the_clean_face's_outermost_atoms_Å": -2.05, "nearest_neighbours_Å": {"Cu": [2.5, 2.51, 2.51, 2.54, 2.54, 2.54, 2.54, 2.54, 2.54, 2.54, 2.55, 2.55]}, "bader_charge_e": 0.06, "largest_move_of_a_film_atom_Å": 0.02, "change_of_the_cell's_moment_μB": 1.1, "it_and_its_neighbours_Å": "Co 0.00 0.00 -2.05; Cu 0.00 1.47 -0.02; Cu 1.27 -0.73 -0.02; Cu -1.27 -0.73 -0.02; Cu -2.54 0.00 -2.06; Cu 2.54 0.00 -2.06; Cu -1.27 2.20 -2.06; Cu 1.27 2.20 -2.06; Cu 1.27 -2.20 -2.06; Cu -1.27 -2.20 -2.06; Cu 0.00 -1.46 -4.13; Cu 1.27 0.73 -4.13; Cu -1.27 0.73 -4.13"}}, {"site_under_the_outermost_atoms_Å": 4.1, "the_guest_lies": "in the site", "formation_energy_eV": {"rev-vdW-DF2": 0.6, "RPBE": 0.59, "BEEF-vdW": 0.59, "r²SCAN+rVV10": 0.5, "range": "0.10 eV, 18% of their mean size", "signs": "agree"}, "in_rev-vdW-DF2": {"move_off_the_site_Å": 0.0, "height_over_the_clean_face's_outermost_atoms_Å": -4.14, "nearest_neighbours_Å": {"Cu": [2.53, 2.53, 2.53, 2.54, 2.54, 2.54, 2.54, 2.54, 2.54, 2.54, 2.54, 2.54]}, "bader_charge_e": 0.03, "largest_move_of_a_film_atom_Å": 0.02, "change_of_the_cell's_moment_μB": 0.9, "it_and_its_neighbours_Å": "Co 0.00 0.00 -4.14; Cu 0.00 1.46 -2.08; Cu 1.27 -0.73 -2.08; Cu -1.27 -0.73 -2.08; Cu 2.54 0.00 -4.15; Cu -1.27 -2.20 -4.15; Cu 1.27 -2.20 -4.15; Cu -2.54 0.00 -4.15; Cu -1.27 2.20 -4.15; Cu 1.27 2.20 -4.15; Cu 0.00 -1.46 -6.22; Cu 1.27 0.73 -6.22; Cu -1.27 0.73 -6.22"}}], "doubts": ["Some of these results are doubtful; see the notes after them."], "notes_on_the_results": {"doubts": ["The state at 4.1 Å has a moment in r²SCAN+rVV10 that differs from rev-vdW-DF2's by over 0.8 μB, so that method's structure may differ too."]}, "run_times": ["rev-vdW-DF2 single points on a crystal at several volumes in VASP, 2 runs (1 to 2 atoms): 406 to 432 s each on 16 vCPUs (AMD EPYC).", "RPBE single points on a crystal at several volumes in VASP, 2 runs (1 to 2 atoms): 24 to 76 s each on 16 vCPUs (AMD EPYC).", "BEEF-vdW single points on a crystal at several volumes in VASP, 2 runs (1 to 2 atoms): 333 to 399 s each on 16 vCPUs (AMD EPYC).", "r²SCAN+rVV10 single points on a crystal at several volumes in VASP, 2 runs (1 to 2 atoms): 81 to 214 s each on 16 vCPUs (AMD EPYC).", "a search with the learned potential PET-MAD, 4 runs (54 atoms): 42 to 57 s each on 16 vCPUs (Intel Xeon).", "rev-vdW-DF2 relaxation of a slab in VASP, with the learned potential PET-MAD choosing the steps, 5 runs (54 atoms): 520 to 1,479 s each on 16 vCPUs (AMD EPYC, Intel Xeon).", "rev-vdW-DF2 single point on a slab in VASP, with Bader's charges by critic2, 4 runs (54 atoms): 702 to 2,873 s each on 16 vCPUs (AMD EPYC, Intel Xeon).", "RPBE, BEEF-vdW and r²SCAN+rVV10 single points on a slab in VASP, 3 runs (54 atoms): 6,125 to 25,444 s each on 16 vCPUs (AMD EPYC, Intel Xeon).", "rev-vdW-DF2 test for spin in VASP (54 atoms): 940 s on 16 vCPUs (AMD EPYC).", "rev-vdW-DF2 single point on a slab in VASP, as a second start for a guest's moment (54 atoms): 11,605 s on 32 vCPUs (AMD EPYC).", "a run of VASP, with no result as it ran out of memory: 34,743 s on 16 vCPUs (AMD EPYC).", "RPBE, BEEF-vdW and r²SCAN+rVV10 single points on a slab in VASP (54 atoms): 29,878 s on 32 vCPUs (Intel Xeon).", "RPBE single point on a slab in VASP, as a second start for a guest's moment (54 atoms): 2,571 s on 32 vCPUs (Intel Xeon).", "BEEF-vdW single point on a slab in VASP, as a second start for a guest's moment (54 atoms): 3,814 s on 32 vCPUs (AMD EPYC)."]}